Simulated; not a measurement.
{"formula": "Ni3(PO4)(P2O7)", "space_group": "P2_1/c", "property": "magnetic ground state among collinear orders", "method": {"name": "r²SCAN+U (U = 2.4 eV on Ni)", "program": "dft", "known_error": "On oxides and halides with a U in our tests, it told rightly whether a magnet has a net moment or is an antiferromagnet in 158 of 184, missed measured ordered moments by 0.3 μB on average, and gave an order to 10 of 11 that really have none. Its competing phases and elements may have used any of our builds. Put on one zero, their energies agreed within 0.13 meV per atom in nine of ten, but about one magnetic run in fifty ended in another state."}, "notes": ["The moments are spins alone, and a site's is that within a sphere whose radius is about 0.4 of its atom's shortest bond.", "A label such as Ni1 counts that element's sites, in the structure's order.", "In our tests on oxides of divalent Mn or Ni, the gap in r²SCAN with a U was mostly too narrow, by up to 1.8 eV."], "caution": "Some of these results are doubtful; see the notes after them.", "structure": {"cell": {"a": 9.633, "b": 9.359, "c": 10.075, "beta": 120.47}, "sites": [["Ni", "4e", 0.0845, 0.1257, 0.2645], ["Ni", "4e", 0.0977, 0.6351, 0.6027], ["Ni", "4e", 0.2675, 0.1333, 0.6254], ["P", "4e", 0.1151, 0.6677, 0.9336], ["P", "4e", 0.2339, 0.0799, 0.9217], ["P", "4e", 0.4052, 0.0567, 0.2501], ["O", "4e", 0.0415, 0.2366, 0.5719], ["O", "4e", 0.0773, 0.0105, 0.9134], ["O", "4e", 0.1023, 0.7304, 0.7865], ["O", "4e", 0.1175, 0.506, 0.9391], ["O", "4e", 0.228, 0.2421, 0.9361], ["O", "4e", 0.2429, 0.7402, 0.0829], ["O", "4e", 0.2446, 0.0048, 0.2396], ["O", "4e", 0.2488, 0.0282, 0.7903], ["O", "4e", 0.3775, 0.0235, 0.0798], ["O", "4e", 0.4066, 0.2157, 0.2717], ["O", "4e", 0.4522, 0.0274, 0.6392]], "relaxed_in": "r²SCAN+U (U = 2.4 eV on Ni)", "starting_structure": "a calculated one from the Materials Project"}, "values": {"magnetic_order": "antiferromagnetic", "kind_of_order_is_decided_in_this_method": true, "net_moment_μB_per_formula_unit": 0.0, "site_moments_μB": {"Ni1": [1.71, -1.71], "Ni2": [1.35, -1.35], "Ni3": [1.73, -1.73], "O1": [0.09, -0.09], "O3": [0.07, -0.07], "O4": [0.06, -0.06], "O5": [0.05, -0.05], "O6": [0.11, -0.11], "O10": [0.11, -0.11], "O11": [0.04, -0.04]}, "list_of_orders": [{"order": "the ground state's order (spins opposed in none of the Ni1–Ni2 pairs at 2.97 Å, none of the Ni1–Ni3 pairs at 3.14 Å, all of the Ni1–Ni2 pairs at 3.19 Å and half of the Ni2–Ni3 pairs at 5.29 Å)", "energy_meV_per_magnetic_atom": -4.7}, {"order": "spins opposed in none of the Ni1–Ni2 pairs at 2.97 Å, all of the Ni1–Ni3 pairs at 3.14 Å, all of the Ni1–Ni2 pairs at 3.19 Å and all of the Ni2–Ni3 pairs at 5.29 Å", "energy_meV_per_magnetic_atom": -3.2}, {"order": "spins opposed in none of the Ni1–Ni2 pairs at 2.97 Å, none of the Ni1–Ni3 pairs at 3.14 Å, all of the Ni1–Ni2 pairs at 3.19 Å and none of the Ni2–Ni3 pairs at 5.29 Å", "energy_meV_per_magnetic_atom": -3.1}, {"order": "parallel spins", "energy_meV_per_magnetic_atom": 0}, {"order": "spins opposed in all of the Ni1–Ni2 pairs at 2.97 Å, none of the Ni1–Ni3 pairs at 3.14 Å, none of the Ni1–Ni2 pairs at 3.19 Å and all of the Ni2–Ni3 pairs at 5.29 Å", "energy_meV_per_magnetic_atom": 4.6}]}, "ground_state": {"method": "r²SCAN+U", "program": "dft", "energy_above_hull_meV_per_atom": 69}, "notes_on_the_results": {"notes": ["By their coarse meshes of k-points, the list's energies can be several meV off.", "Spins are parallel out to 3.14 Å, and opposed in all of the Ni1–Ni2 pairs at 3.19 Å and in all of the Ni2–Ni2 pairs at 3.20 Å.", "This is the lowest state found from 74 collinear starts. The list's distances and energies, per Ni, are from rougher runs with fewer k-points, on the structure relaxed from parallel spins. With the two compared states relaxed and with the full k-points, this state lies 5.2 meV per Ni below parallel spins. The list leaves out further states, from −1.8 up.", "The electrons with a U may settle in several states, and this is the lowest that a search found in this cell."]}}